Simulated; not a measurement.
{"formula": "K2AsH", "space_group": "Cmcm", "property": "phonon spectrum", "method": {"name": "harmonic phonons by finite displacements in r²SCAN+rVV10", "program": "The DFT code for the forces and phonopy 4.13 for the interpolation, with our own scripts for the force constants and sums", "known_error": "In our tests of r²SCAN on insulators without moments, the highest optical frequency at Γ, without any longitudinal shift, was typically 1.3% from the measured one (91 crystals) and the entropy at 298 K 1.2% (62), with nine in ten within about 6 and 4%, but one soft polar mode was 30% too low."}, "notes": ["The force constants are from frozen waves at 6 distinct wavevectors, on a superlattice that is at least 11 Å across.", "The LO–TO splitting is from Born charges and ε∞ found by perturbation theory with r²SCAN.", "The optical frequencies at Γ are without the shift of the longitudinal modes.", "The sums over the modes are given whether or not the crystal survives to each temperature, and leave out anharmonicity and thermal expansion.", "An instability between the calculated wavevectors could be missed, as could a weak one to a uniform strain.", "The Debye temperature is that of a Debye spectrum with the same mean frequency, and can lie far from the usual one, which rests on the sound waves.", "The dispersion's lines are in the reciprocal axes of the conventional cell, and run from Γ up to the wave that doubles the primitive cell. A point with * is interpolated, which is least sure for the lowest branches, and can make a real mode imaginary. At ζ = 0 the longitudinal modes have their shift for that direction.", "Wavevectors q are in the reciprocal axes of the conventional cell.", "The remaining notes are on the crystal's structure and ground state.", "The gap in r²SCAN+rVV10 is typically 20 to 30% too narrow, by our tests."], "structure": {"cell": {"a": 8.081, "b": 7.527, "c": 8.075}, "sites": [["K", "8e", 0.2485, 0, 0], ["As", "4c", 0, 0.255, 0.25], ["H", "4c", 0, 0.0501, 0.25]], "relaxed_in": "r²SCAN+rVV10", "starting_structure": "a calculated one from the Alexandria database"}, "values": {"has_imaginary_modes": false, "highest_frequency_cm-1": 2019, "optical_frequencies_at_gamma_cm-1": [71, 75, 77, 78, 86, 95, 108, 110, 113, 116, 117, 122, 131, 134, 144, 381, 401, 408, 418, 2003, 2003], "highest_longitudinal_frequency_at_gamma_cm-1": 2019, "frequencies_at_zone_boundary_cm-1": {"q = (0, 0, 1/2)": [34, 34, 44, 44, 67, 67, 94, 94, 100, 100, 107, 107, 124, 124, 129, 129, 143, 143, 397, 397, 409, 409, 2003, 2003], "q = (1/2, 1/2, 1/2)": [42, 42, 55, 55, 98, 98, 103, 103, 105, 105, 110, 110, 111, 111, 123, 123, 125, 125, 392, 392, 411, 411, 2005, 2005], "q = (1/2, 1/2, 0)": [52, 54, 55, 62, 82, 84, 92, 93, 102, 102, 109, 114, 119, 120, 121, 122, 133, 139, 384, 394, 406, 412, 2006, 2007], "q = (1, 0, 0)": [64, 66, 71, 71, 75, 76, 78, 81, 82, 87, 94, 111, 125, 129, 131, 133, 144, 147, 380, 383, 385, 421, 2005, 2009], "q = (1, 0, 1/2)": [73, 73, 76, 76, 77, 77, 81, 81, 86, 86, 111, 111, 115, 115, 133, 133, 138, 138, 383, 383, 402, 402, 2007, 2007]}, "dispersion_cm-1": {"(ζ, 0, 0)": {"ζ = 0": [0, 0, 0, 71, 75, 77, 78, 86, 95, 108, 110, 113, 116, 122, 131, 134, 144, 144, 381, 401, 408, 422, 2003, 2003], "ζ = 1/4*": [18, 23, 39, 74, 76, 78, 79, 84, 98, 106, 107, 110, 117, 125, 127, 135, 141, 144, 382, 399, 410, 416, 2003, 2004], "ζ = 1/2*": [37, 44, 70, 73, 76, 77, 80, 85, 94, 98, 104, 114, 116, 120, 129, 135, 139, 143, 382, 392, 403, 415, 2003, 2006], "ζ = 3/4*": [56, 63, 69, 69, 72, 81, 83, 86, 87, 88, 95, 110, 124, 125, 132, 132, 143, 145, 383, 384, 390, 419, 2004, 2008], "ζ = 1": [64, 66, 71, 71, 75, 76, 78, 81, 82, 87, 94, 111, 125, 129, 131, 133, 144, 147, 380, 383, 385, 421, 2005, 2009]}, "(0, ζ, 0)": {"ζ = 0": [0, 0, 0, 71, 75, 77, 78, 86, 95, 108, 110, 113, 117, 122, 131, 134, 144, 160, 381, 401, 408, 418, 2003, 2019], "ζ = 1/4*": [10, 19, 39, 73, 79, 79, 83, 85, 95, 105, 107, 116, 117, 118, 127, 131, 142, 158, 382, 399, 408, 415, 2004, 2018], "ζ = 1/2*": [29, 38, 72, 77, 82, 82, 83, 85, 98, 99, 101, 110, 110, 122, 122, 133, 139, 155, 384, 392, 406, 412, 2004, 2014], "ζ = 3/4*": [51, 55, 72, 79, 80, 80, 81, 86, 89, 90, 95, 100, 124, 125, 129, 132, 141, 150, 383, 384, 393, 418, 2005, 2010], "ζ = 1": [64, 66, 71, 71, 75, 76, 78, 81, 82, 87, 94, 111, 125, 129, 131, 133, 144, 147, 380, 383, 385, 421, 2005, 2009]}, "(0, 0, ζ)": {"ζ = 0": [0, 0, 0, 71, 75, 77, 78, 86, 95, 108, 110, 116, 117, 122, 131, 134, 140, 144, 386, 401, 408, 418, 2003, 2003], "ζ = 1/8*": [8, 11, 18, 64, 73, 79, 82, 90, 94, 107, 109, 116, 117, 123, 131, 133, 140, 144, 387, 402, 407, 417, 2003, 2003], "ζ = 1/4*": [16, 23, 36, 54, 64, 83, 88, 89, 95, 105, 106, 113, 119, 125, 129, 132, 141, 144, 389, 404, 405, 415, 2003, 2003], "ζ = 3/8*": [25, 34, 44, 52, 55, 79, 88, 95, 97, 104, 104, 110, 121, 127, 127, 131, 142, 143, 393, 401, 406, 413, 2003, 2003], "ζ = 1/2": [34, 34, 44, 44, 67, 67, 94, 94, 100, 100, 107, 107, 124, 124, 129, 129, 143, 143, 397, 397, 409, 409, 2003, 2003]}}, "density_of_states": {"bin_width_cm-1": 200, "percent_of_modes": [75, 9, 8, 0, 0, 0, 0, 0, 0, 0, 8]}, "mean_frequency_cm-1": 306, "mean_frequency_by_element_cm-1": {"K": 103, "As": 93, "H": 924}, "debye_temperature_of_the_mean_frequency_K": 587, "widest_gap_cm-1": 1581, "branch_groups": [{"branches": 18, "range_cm-1": [0, 160], "kinetic_energy_percent": {"K": 66, "As": 33}}, {"branches": 4, "range_cm-1": [380, 422], "kinetic_energy_percent": {"H": 99}}, {"branches": 2, "range_cm-1": [2003, 2019], "kinetic_energy_percent": {"H": 99}}], "zero_point_energy_meV_per_atom": 56.9, "vibrational_free_energy_meV_per_atom": {"50 K": 56, "100 K": 50, "200 K": 27, "298 K": -6, "600 K": -146, "1000 K": -388}, "vibrational_entropy_J_per_K_mol_atoms": {"50 K": 6.0, "100 K": 15.4, "200 K": 28.1, "298 K": 36.4, "600 K": 51.9, "1000 K": 63.8}, "isochoric_heat_capacity_J_per_K_mol_atoms": {"50 K": 10.3, "100 K": 16.3, "200 K": 20.1, "298 K": 21.4, "600 K": 22.9, "1000 K": 23.8}, "isochoric_specific_heat_at_298_K_J_per_g_K": 0.556, "mean_on_site_force_constant_N_per_m": {"K": 27, "As": 113, "H": 85}, "rms_displacement_along_one_axis_at_298_K_Å": {"K": 0.173, "As": 0.16, "H": 0.246}, "rms_displacement_along_one_axis_at_0_K_Å": {"K": 0.069, "As": 0.056, "H": 0.181}, "rms_displacement_by_axis_at_298_K_Å": {"K": {"a": 0.177, "b": 0.171, "c": 0.171}, "As": {"a": 0.166, "b": 0.154, "c": 0.158}, "H": {"a": 0.275, "b": 0.178, "c": 0.272}}}, "ground_state": {"method": "r²SCAN+rVV10", "program": "dft", "energy_above_hull_meV_per_atom": 0, "magnetic_order": "none"}, "notes_on_the_results": {"notes": ["The zone's boundary is listed only where a wave doubles the cell. The softest mode there has 52% of its kinetic energy on K and 47% on As, and moves the atoms mostly along b."]}, "run_times": {"this_property": ["r²SCAN+rVV10 single point (8 atoms, 128 k-points): 41 s on 4 vCPUs (Intel Xeon).", "r²SCAN+rVV10 single point, 33 runs: from 7 s (8 atoms, 128 k-points) to 61 s (16 atoms, 64 k-points) on 16 vCPUs, summing to 12 min.", "r²SCAN DFPT permittivity and Born charges with their ground state (8 atoms, 96 k-points, further k-points of its own for the field's response): 23 s on 16 vCPUs (Intel Xeon).", "phonopy, phonon spectrum and thermal properties from given force constants (8 atoms): 2 s on 4 vCPUs (AMD EPYC).", "phonopy, phonon density of states from given force constants (8 atoms): 2 s on 4 vCPUs (AMD EPYC).", "phonopy, phonon dispersion from given force constants (8 atoms): 2 s on 4 vCPUs (AMD EPYC).", "Together these used 3.2 vCPU-hours."]}}